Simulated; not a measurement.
{"formula": "KSbClF3", "space_group": "Pbca", "property": "relaxed structure and formation energy", "method": {"name": "r²SCAN", "program": "dft", "known_error": "On oxides and halides in our tests, it missed measured formation enthalpies by 0.07 eV per atom and volumes by 1% on average. Its competing phases and elements may have used any of our builds. Put on one zero, their energies agreed within 0.13 meV per atom in nine of ten, but about one magnetic run in fifty ended in another state."}, "notes": ["A learned potential took the relaxation's first steps, and DFT finished it. No distortion of lower symmetry was looked for, except any that an order of spins or orbitals brings, so the crystal may be unstable against one.", "The values with spin–orbit coupling rest on a further run, with no atom moved. All the others leave it out.", "The hull is built from a list of measured and predicted phases of these elements, in the same method. Most of those were relaxed by a learned potential and then loosely by DFT, which in a few left the potential's cell as it was.", "A label such as F1 counts that element's sites, in the structure's order.", "The formation energy is relative to bcc K, rhombohedral Sb, Cl₂ molecules and F₂ molecules.", "Our list of phases has no other structure of this formula, so none was compared.", "The gap of a halide in r²SCAN is typically 25 to 35% too narrow, by our tests.", "With spin–orbit coupling a gap in r²SCAN is usually too narrow, so it needn't be nearer the real one than the gap without."], "caution": "Some of these results are doubtful; see the notes after them.", "structure": {"cell": {"a": 7.997, "b": 8.076, "c": 14.715}, "sites": [["K", "8c", 0.1814, 0.1964, 0.059], ["Sb", "8c", 0.1287, 0.0036, 0.3246], ["Cl", "8c", 0.0165, 0.1304, 0.8554], ["F", "8c", 0.1096, 0.7332, 0.8535], ["F", "8c", 0.1131, 0.4972, 0.1505], ["F", "8c", 0.1629, 0.0342, 0.4553]], "relaxed_in": "r²SCAN", "before_relaxation": {"source": "a calculated one from the Materials Project", "space_group": "Pbca", "cell": {"a": 8.033, "b": 8.259, "c": 15.099}, "sites": [["K", "8c", 0.1816, 0.1957, 0.0574], ["Sb", "8c", 0.13, 0.0047, 0.3245], ["Cl", "8c", 0.0184, 0.123, 0.8494], ["F", "8c", 0.1074, 0.7289, 0.8542], ["F", "8c", 0.1148, 0.505, 0.151], ["F", "8c", 0.1644, 0.0387, 0.4539]]}}, "values": {"formation_energy_eV_per_atom": -2.444, "energy_above_hull_meV_per_atom": 0, "cohesive_energy_eV_per_atom": 3.67, "band_gap_eV": 5.11, "gap_is_direct": false, "least_direct_gap_eV": 5.13, "density_g_per_cm3": 3.54, "volume_Å3_per_atom": 19.8, "magnetic_order": "none", "formation_energy_with_spin_orbit_eV_per_atom": -2.437, "band_gap_with_spin_orbit_eV": 5.0, "least_direct_gap_with_spin_orbit_eV": 5.03, "dimensions_of_bonding": 3, "is_polar": false, "nearest_neighbours_Å": {"Sb–F": 1.96, "K–F": 2.66, "Sb–Cl": 3.07}, "neighbours": {"K": "5 F at 2.66 to 2.83 Å and 3 Cl (1 at 3.28 and 2 at 3.32 Å) [1 more F at 3.47 Å]", "Sb": "3 F (1 at 1.96 and 2 at 1.97 Å) and 3 Cl (1 at 3.07, 1 at 3.09 and 1 at 3.12 Å) [SbF₃ trigonal pyramid; 1 more F at 3.01 Å]", "Cl": "3 Sb (1 at 3.07, 1 at 3.09 and 1 at 3.12 Å) and 3 K (1 at 3.28 and 2 at 3.32 Å)", "F1": "1 Sb at 1.97 Å and 1 K at 2.72 Å", "F2": "1 Sb at 1.97 Å and 2 K at 2.66 and 2.83 Å", "F3": "1 Sb at 1.96 Å and 2 K at 2.66 and 2.71 Å"}, "shortest_distances_of_other_pairs_Å": {"K–Sb": 3.9}, "lowest_mixture_of_other_formulas": [{"formula": "KSb2F7", "space_group": "P2_1/c", "share_of_atoms": 0.556, "formation_energy_eV_per_atom": -2.652, "structure_is_from": "the Materials Project"}, {"formula": "K2SbCl3F2", "space_group": "P2_12_12_1", "share_of_atoms": 0.444, "formation_energy_eV_per_atom": -2.164}], "energy_above_that_mixture_meV_per_atom": -9}, "measured": ["Measured: density 3.5 g/cm³ (measured density)."], "notes_on_the_results": {"notes": ["Through its 3 Cl and 3 F, Sb shares corners with 6 Sb (Sb–Cl–Sb 93 to 108°). That count leaves out K.", "The relaxed crystal is itself among the listed phases, one from the Materials Project, and the Materials Project or the COD lists a sample in its space group.", "No moments survive from a start with parallel spins.", "The band gap is indirect, from the zone-boundary point k = (0.5, 0, 0) to a point near k = (0.33, 0.27, 0). At their nearest, the two edges' k-points lie 0.25 Å⁻¹ apart. The least direct gap lies at a point near k = (0.37, 0.27, 0). Here k is in the reciprocal axes of the conventional cell.", "Its band edges weren't searched for again with spin–orbit coupling, so its gap with that may be too wide."]}, "run_times": {"relaxation_and_ground_state": ["The learned potential PET-MAD, first guess at the structure, which DFT may not use (48 atoms): 18 s on 4 vCPUs (AMD EPYC).", "r²SCAN single point (48 atoms, 18 k-points, spin-polarised): 20 s on 16 vCPUs (AMD EPYC).", "r²SCAN single point (48 atoms, 8 k-points): 21 s on 4 vCPUs (AMD EPYC).", "r²SCAN relaxation, 2 runs (48 atoms): 21 s (48 k-points, 2 steps) and 29 s (18 k-points, 7 steps) on 16 vCPUs (AMD EPYC).", "r²SCAN single point with band energies, 3 runs (48 atoms, 18 k-points): from 24 s (bands at 28 k-points) to 34 s (bands at 51 k-points) on 16 vCPUs (AMD EPYC), summing to 91 s.", "r²SCAN+SOC single point with band energies (48 atoms, 8 k-points, bands at 15 k-points): 61 s on 16 vCPUs (AMD EPYC).", "Together these used 62 vCPU-minutes."]}}